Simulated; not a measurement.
{"series": "Guests making the same hops into vacancies of amorphous W₃₉Si₂₃N₃₈: hop 1, between sites of W", "what_changes": "the guest", "about": "These values are gathered from the members' own records, and the series may have further members that aren't given here. A pair of members is compared in the methods that have both. The methods disagree on it if two put it in opposite orders, each by more than any stated margin, and it's otherwise too close to tell if one is within that margin. Signs are counted likewise. A percentage is null where the mean size is within the margin. Agreement between methods doesn't show that they're right.", "quantities": [{"quantity": "the energy of putting the guest on that site, against both elements, in eV", "methods_and_checks": ["Plane-wave PAW DFT, on paths that a learned potential proposed, in cells of 100 to 120 atoms that learned potentials quenched. The other methods are single points on them, and PBEsol's and RPBE's are scaled to their own volumes. This sort of host hasn't been checked. In metallic glasses, changes between guests in the main method's mean activation over the host's own atom missed those in measured activation energies of diffusion by 105% of their size. Sites differ, and one guest's barriers in one host scatter by a median 60% of their mean."], "members": [{"member": "Li", "r²SCAN": -1.88, "PBEsol": -1.58, "RPBE": -1.75}, {"member": "Be", "note": "With no vacancy beside it, the guest slid 1.9 Å off the site.", "r²SCAN": -0.08, "PBEsol": 0.12, "RPBE": 0.0}, {"member": "B", "r²SCAN": -0.02, "PBEsol": 0.0, "RPBE": -0.15}, {"member": "Na", "r²SCAN": -0.89, "PBEsol": -0.45, "RPBE": -0.65}, {"member": "Mg", "r²SCAN": -1.76, "PBEsol": -1.53, "RPBE": -1.56}, {"member": "Al", "r²SCAN": -1.24, "PBEsol": -1.15, "RPBE": -1.12}, {"member": "Si", "r²SCAN": 0.05, "PBEsol": -0.01, "RPBE": -0.05}, {"member": "K", "r²SCAN": 0.91, "PBEsol": 1.03, "RPBE": 1.22}, {"member": "Ti", "r²SCAN": -3.02, "PBEsol": -2.77, "RPBE": -2.74}, {"member": "V", "r²SCAN": -1.87, "PBEsol": -1.39, "RPBE": -1.54}, {"member": "Cr"}, {"member": "Mn"}, {"member": "Fe"}, {"member": "Co"}, {"member": "Ni"}, {"member": "Cu", "r²SCAN": -0.39, "PBEsol": -0.22, "RPBE": -0.38}, {"member": "Zn", "note": "With no vacancy beside it, the guest slid 1.0 Å off the site.", "r²SCAN": -0.53, "PBEsol": -0.35, "RPBE": -0.43}, {"member": "Ga", "note": "With no vacancy beside it, the guest slid 1.1 Å off the site.", "r²SCAN": -0.36, "PBEsol": -0.34, "RPBE": -0.31}, {"member": "Ge", "note": "With no vacancy beside it, the guest slid 1.1 Å off the site.", "r²SCAN": 0.21, "PBEsol": -0.06, "RPBE": 0.08}, {"member": "Y", "r²SCAN": -3.13, "PBEsol": -2.95, "RPBE": -2.84}, {"member": "Zr", "r²SCAN": -3.26, "PBEsol": -3.02, "RPBE": -2.97}, {"member": "Nb", "r²SCAN": -1.95, "PBEsol": -1.77, "RPBE": -1.75}, {"member": "Mo", "r²SCAN": -0.46, "PBEsol": -0.37, "RPBE": -0.42}, {"member": "Ru", "r²SCAN": -0.56, "PBEsol": -0.35, "RPBE": -0.55}, {"member": "Rh", "r²SCAN": -0.97, "PBEsol": -0.85, "RPBE": -0.91}, {"member": "Ag", "r²SCAN": 0.18, "PBEsol": 0.32, "RPBE": 0.17}, {"member": "In", "r²SCAN": 0.16, "PBEsol": 0.29, "RPBE": 0.33}, {"member": "Sn", "r²SCAN": 0.53, "PBEsol": 0.43, "RPBE": 0.49}, {"member": "Sb", "r²SCAN": 0.82, "PBEsol": 0.56, "RPBE": 0.65}, {"member": "La", "r²SCAN": -1.95, "PBEsol": -1.93, "RPBE": -1.82}, {"member": "Hf", "r²SCAN": -3.15, "PBEsol": -2.91, "RPBE": -2.83}, {"member": "Ta", "r²SCAN": -1.83, "PBEsol": -1.67, "RPBE": -1.64}, {"member": "Re", "r²SCAN": 0.54, "PBEsol": 0.65, "RPBE": 0.54}, {"member": "Ir", "r²SCAN": -0.49, "PBEsol": -0.39, "RPBE": -0.44}, {"member": "Pt", "r²SCAN": -0.69, "PBEsol": -0.52, "RPBE": -0.71}, {"member": "Au", "r²SCAN": 0.28, "PBEsol": 0.35, "RPBE": 0.21}, {"member": "Bi", "r²SCAN": 1.39, "PBEsol": 1.08, "RPBE": 1.21}]}, {"quantity": "the guest's binding to the vacancy, positive where they attract, in eV", "methods_and_checks": ["Plane-wave PAW DFT, on paths that a learned potential proposed, in cells of 100 to 120 atoms that learned potentials quenched. The other methods are single points on them, and PBEsol's and RPBE's are scaled to their own volumes. This sort of host hasn't been checked. In metallic glasses, changes between guests in the main method's mean activation over the host's own atom missed those in measured activation energies of diffusion by 105% of their size. Sites differ, and one guest's barriers in one host scatter by a median 60% of their mean."], "members": [{"member": "Li", "r²SCAN": -0.58, "PBEsol": -0.87, "RPBE": -0.53}, {"member": "Be", "note": "The guest's places with and without the vacancy are 2.7 Å apart, so the difference between two sites would count as binding."}, {"member": "B", "note": "The guest's places with and without the vacancy are 1.0 Å apart, so the difference between two sites might count as binding."}, {"member": "Na", "r²SCAN": -0.35, "PBEsol": -0.58, "RPBE": -0.34}, {"member": "Mg", "r²SCAN": -0.38, "PBEsol": -0.68, "RPBE": -0.37}, {"member": "Al", "note": "The guest's places with and without the vacancy are 1.2 Å apart, so the difference between two sites might count as binding."}, {"member": "Si", "note": "The guest's places with and without the vacancy are 1.1 Å apart, so the difference between two sites might count as binding."}, {"member": "K", "note": "Its record lists a doubt.", "r²SCAN": -0.12, "PBEsol": -0.41}, {"member": "Ti", "r²SCAN": -0.53, "PBEsol": -0.57, "RPBE": -0.53}, {"member": "V", "r²SCAN": -0.59, "PBEsol": -0.69, "RPBE": -0.58}, {"member": "Cr"}, {"member": "Mn"}, {"member": "Fe"}, {"member": "Co"}, {"member": "Ni"}, {"member": "Cu", "note": "The guest's places with and without the vacancy are 1.6 Å apart, so the difference between two sites might count as binding."}, {"member": "Zn", "note": "The guest's places with and without the vacancy are 1.4 Å apart, so the difference between two sites might count as binding."}, {"member": "Ga", "note": "The guest's places with and without the vacancy are 1.3 Å apart, so the difference between two sites might count as binding."}, {"member": "Ge", "note": "The guest's places with and without the vacancy are 1.3 Å apart, so the difference between two sites might count as binding."}, {"member": "Y", "r²SCAN": -0.22, "PBEsol": -0.49, "RPBE": -0.25}, {"member": "Zr", "r²SCAN": -0.34, "PBEsol": -0.51, "RPBE": -0.36}, {"member": "Nb", "r²SCAN": -0.36, "PBEsol": -0.45, "RPBE": -0.37}, {"member": "Mo", "r²SCAN": -0.15, "PBEsol": -0.18, "RPBE": -0.11}, {"member": "Ru", "note": "The guest's places with and without the vacancy are 1.2 Å apart, so the difference between two sites might count as binding."}, {"member": "Rh", "note": "The guest's places with and without the vacancy are 1.6 Å apart, so the difference between two sites might count as binding."}, {"member": "Ag", "note": "The guest's places with and without the vacancy are 1.3 Å apart, so the difference between two sites might count as binding."}, {"member": "In", "r²SCAN": -0.08, "PBEsol": -0.35, "RPBE": -0.09}, {"member": "Sn", "note": "Its record lists a doubt.", "r²SCAN": 0.02, "PBEsol": -0.29, "RPBE": -0.02}, {"member": "Sb", "note": "Its record lists a doubt.", "r²SCAN": -0.17, "PBEsol": -0.4, "RPBE": -0.22}, {"member": "La", "r²SCAN": -0.11, "PBEsol": -0.43, "RPBE": -0.15}, {"member": "Hf", "r²SCAN": -0.34, "PBEsol": -0.5, "RPBE": -0.35}, {"member": "Ta", "r²SCAN": -0.36, "PBEsol": -0.49, "RPBE": -0.34}, {"member": "Re", "r²SCAN": 0.3, "PBEsol": 0.35, "RPBE": 0.32}, {"member": "Ir", "note": "The guest's places with and without the vacancy are 1.6 Å apart, so the difference between two sites might count as binding."}, {"member": "Pt", "note": "The guest's places with and without the vacancy are 1.6 Å apart, so the difference between two sites might count as binding."}, {"member": "Au", "note": "The guest's places with and without the vacancy are 1.4 Å apart, so the difference between two sites might count as binding."}, {"member": "Bi", "note": "Beside the vacancy the guest led to an arrangement that is lower for the host's own atom too, and that gain would count as binding."}]}, {"quantity": "the hop's barrier, in eV", "methods_and_checks": ["Plane-wave PAW DFT, on paths that a learned potential proposed, in cells of 100 to 120 atoms that learned potentials quenched. The other methods are single points on them, and PBEsol's and RPBE's are scaled to their own volumes. This sort of host hasn't been checked. In metallic glasses, changes between guests in the main method's mean activation over the host's own atom missed those in measured activation energies of diffusion by 105% of their size. Sites differ, and one guest's barriers in one host scatter by a median 60% of their mean."], "members": [{"member": "Li", "r²SCAN": 0.44, "PBEsol": 0.41, "RPBE": 0.36}, {"member": "Be", "note": "From both sites the guest relaxed to within 1 Å of one place, so it makes no hop between them."}, {"member": "B", "note": "Its record lists a doubt.", "r²SCAN": 0.85, "PBEsol": 0.81, "RPBE": 0.86}, {"member": "Na", "r²SCAN": 1.03, "PBEsol": 0.96, "RPBE": 0.89}, {"member": "Mg", "r²SCAN": 0.87, "PBEsol": 0.82, "RPBE": 0.73}, {"member": "Al", "r²SCAN": 0.39, "PBEsol": 0.59, "RPBE": 0.34}, {"member": "Si", "r²SCAN": 0.87, "PBEsol": 0.86, "RPBE": 0.76}, {"member": "K", "note": "From both sites the guest relaxed to within 1 Å of one place, so it makes no hop between them."}, {"member": "Ti", "r²SCAN": 1.32, "PBEsol": 1.5, "RPBE": 1.12}, {"member": "V", "r²SCAN": 0.94, "PBEsol": 1.01, "RPBE": 0.75}, {"member": "Cr"}, {"member": "Mn"}, {"member": "Fe"}, {"member": "Co"}, {"member": "Ni"}, {"member": "Cu", "r²SCAN": 0.3, "PBEsol": 0.31, "RPBE": 0.28}, {"member": "Zn", "r²SCAN": 0.44, "PBEsol": 0.46, "RPBE": 0.43}, {"member": "Ga", "r²SCAN": 0.79, "PBEsol": 0.78, "RPBE": 0.73}, {"member": "Ge", "r²SCAN": 1.21, "PBEsol": 1.19, "RPBE": 1.08}, {"member": "Y", "r²SCAN": 1.77, "PBEsol": 1.64, "RPBE": 1.47}, {"member": "Zr", "r²SCAN": 1.81, "PBEsol": 1.8, "RPBE": 1.54}, {"member": "Nb", "r²SCAN": 1.57, "PBEsol": 1.64, "RPBE": 1.34}, {"member": "Mo", "r²SCAN": 1.06, "PBEsol": 1.18, "RPBE": 0.93}, {"member": "Ru", "r²SCAN": 0.6, "PBEsol": 0.67, "RPBE": 0.51}, {"member": "Rh", "r²SCAN": 0.62, "PBEsol": 0.59, "RPBE": 0.52}, {"member": "Ag", "r²SCAN": 0.67, "PBEsol": 0.62, "RPBE": 0.61}, {"member": "In", "note": "From both sites the guest relaxed to within 1 Å of one place, so it makes no hop between them."}, {"member": "Sn", "note": "Its record lists a doubt.", "r²SCAN": 1.22, "PBEsol": 1.04, "RPBE": 1.06}, {"member": "Sb", "note": "Its record lists a doubt.", "r²SCAN": 1.36, "PBEsol": 1.26, "RPBE": 1.18}, {"member": "La", "note": "From both sites the guest relaxed to within 1 Å of one place, so it makes no hop between them."}, {"member": "Hf", "r²SCAN": 1.86, "PBEsol": 1.88, "RPBE": 1.6}, {"member": "Ta", "r²SCAN": 1.67, "PBEsol": 1.69, "RPBE": 1.47}, {"member": "W", "r²SCAN": 1.34, "PBEsol": 1.42, "RPBE": 1.16}, {"member": "Re", "r²SCAN": 0.93, "PBEsol": 0.97, "RPBE": 0.82}, {"member": "Ir", "r²SCAN": 0.98, "PBEsol": 0.9, "RPBE": 0.83}, {"member": "Pt", "r²SCAN": 0.91, "PBEsol": 0.91, "RPBE": 0.79}, {"member": "Au", "r²SCAN": 0.99, "PBEsol": 0.99, "RPBE": 0.89}, {"member": "Bi", "note": "Its record lists a doubt.", "r²SCAN": 1.77, "PBEsol": 1.7, "RPBE": 1.58}]}, {"quantity": "the energy of forming the vacancy beside the guest and making the hop, over that for the host's own atom, in eV", "methods_and_checks": ["Plane-wave PAW DFT, on paths that a learned potential proposed, in cells of 100 to 120 atoms that learned potentials quenched. The other methods are single points on them, and PBEsol's and RPBE's are scaled to their own volumes. This sort of host hasn't been checked. In metallic glasses, changes between guests in the main method's mean activation over the host's own atom missed those in measured activation energies of diffusion by 105% of their size. Sites differ, and one guest's barriers in one host scatter by a median 60% of their mean."], "members": [{"member": "Li", "r²SCAN": -0.32, "PBEsol": -0.14, "RPBE": -0.27}, {"member": "Be", "note": "From both sites the guest relaxed to within 1 Å of one place, so it makes no hop between them."}, {"member": "B", "note": "The guest's places with and without the vacancy are 1.0 Å apart, so the difference between two sites might count as binding."}, {"member": "Na", "r²SCAN": 0.04, "PBEsol": 0.13, "RPBE": 0.07}, {"member": "Mg", "r²SCAN": -0.09, "PBEsol": 0.09, "RPBE": -0.06}, {"member": "Al", "note": "The guest's places with and without the vacancy are 1.2 Å apart, so the difference between two sites might count as binding."}, {"member": "Si", "note": "The guest's places with and without the vacancy are 1.1 Å apart, so the difference between two sites might count as binding."}, {"member": "K", "note": "From both sites the guest relaxed to within 1 Å of one place, so it makes no hop between them."}, {"member": "Ti", "r²SCAN": 0.51, "PBEsol": 0.65, "RPBE": 0.49}, {"member": "V", "r²SCAN": 0.19, "PBEsol": 0.28, "RPBE": 0.17}, {"member": "Cr"}, {"member": "Mn"}, {"member": "Fe"}, {"member": "Co"}, {"member": "Ni"}, {"member": "Cu", "note": "The guest's places with and without the vacancy are 1.6 Å apart, so the difference between two sites might count as binding."}, {"member": "Zn", "note": "The guest's places with and without the vacancy are 1.4 Å apart, so the difference between two sites might count as binding."}, {"member": "Ga", "note": "The guest's places with and without the vacancy are 1.3 Å apart, so the difference between two sites might count as binding."}, {"member": "Ge", "note": "The guest's places with and without the vacancy are 1.3 Å apart, so the difference between two sites might count as binding."}, {"member": "Y", "r²SCAN": 0.64, "PBEsol": 0.71, "RPBE": 0.56}, {"member": "Zr", "r²SCAN": 0.81, "PBEsol": 0.89, "RPBE": 0.74}, {"member": "Nb", "r²SCAN": 0.59, "PBEsol": 0.66, "RPBE": 0.55}, {"member": "Mo", "r²SCAN": -0.13, "PBEsol": -0.06, "RPBE": -0.12}, {"member": "Ru", "note": "The guest's places with and without the vacancy are 1.2 Å apart, so the difference between two sites might count as binding."}, {"member": "Rh", "note": "The guest's places with and without the vacancy are 1.6 Å apart, so the difference between two sites might count as binding."}, {"member": "Ag", "note": "The guest's places with and without the vacancy are 1.3 Å apart, so the difference between two sites might count as binding."}, {"member": "In", "note": "From both sites the guest relaxed to within 1 Å of one place, so it makes no hop between them."}, {"member": "Sn", "note": "Its record lists a doubt.", "r²SCAN": -0.15, "PBEsol": -0.08, "RPBE": -0.08}, {"member": "Sb", "note": "Its record lists a doubt.", "r²SCAN": 0.19, "PBEsol": 0.25, "RPBE": 0.24}, {"member": "La", "note": "From both sites the guest relaxed to within 1 Å of one place, so it makes no hop between them."}, {"member": "Hf", "r²SCAN": 0.86, "PBEsol": 0.96, "RPBE": 0.79}, {"member": "Ta", "r²SCAN": 0.68, "PBEsol": 0.76, "RPBE": 0.65}, {"member": "Re", "r²SCAN": -0.72, "PBEsol": -0.79, "RPBE": -0.66}, {"member": "Ir", "note": "The guest's places with and without the vacancy are 1.6 Å apart, so the difference between two sites might count as binding."}, {"member": "Pt", "note": "The guest's places with and without the vacancy are 1.6 Å apart, so the difference between two sites might count as binding."}, {"member": "Au", "note": "The guest's places with and without the vacancy are 1.4 Å apart, so the difference between two sites might count as binding."}, {"member": "Bi", "note": "Beside the vacancy the guest led to an arrangement that is lower for the host's own atom too, and that gain would count as binding."}]}]}